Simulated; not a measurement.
{"formula": "MgCdCo2F8", "space_group": "Cmmm", "property": "magnetic ground state among collinear orders", "method": {"name": "r²SCAN+U (U = 2.3 eV on Co)", "program": "dft", "known_error": "On oxides and halides with a U in our tests, it told rightly whether a magnet has a net moment or is an antiferromagnet in 158 of 184, missed measured ordered moments by 0.3 μB on average, and gave an order to 10 of 11 that really have none. Its competing phases and elements may have used any of our builds. Put on one zero, their energies agreed within 0.13 meV per atom in nine of ten, but about one magnetic run in fifty ended in another state."}, "notes": ["The moments are spins alone, and a site's is that within a sphere whose radius is about 0.4 of its atom's shortest bond.", "A label such as F1 counts that element's sites, in the structure's order.", "In our tests on five chlorides and bromides, the gap in r²SCAN with a U was up to 1.5 eV too narrow. We have tested no fluoride, whose gap may be several eV too narrow."], "caution": "Some of these results are doubtful; see the notes after them.", "structure": {"cell": {"a": 6.711, "b": 6.788, "c": 6.491}, "sites": [["Mg", "2a", 0, 0, 0], ["Cd", "2d", 0, 0, 0.5], ["Co", "4l", 0, 0.5, 0.2405], ["F", "4i", 0, 0.2992, 0], ["F", "4j", 0, 0.3203, 0.5], ["F", "8o", 0.2002, 0, 0.2261]], "relaxed_in": "r²SCAN+U (U = 2.3 eV on Co)", "starting_structure": "a calculated one from the Alexandria database"}, "values": {"magnetic_order": "antiferromagnetic", "kind_of_order_is_decided_in_this_method": true, "net_moment_μB_per_formula_unit": 0.0, "site_moments_μB": {"Co": [2.64, -2.64], "F1": [0.05, -0.05]}, "list_of_orders": [{"order": "the ground state's order (spins opposed in none of the Co–Co pairs at 3.12 Å, all at 3.37 Å and half at 4.77 Å)", "energy_meV_per_magnetic_atom": -3.3}, {"order": "spins opposed in none of the Co–Co pairs at 3.12 Å, all at 3.37 Å and all at 4.77 Å", "energy_meV_per_magnetic_atom": -3.1}, {"order": "spins opposed in none of the Co–Co pairs at 3.12 Å, all at 3.37 Å and none at 4.77 Å", "energy_meV_per_magnetic_atom": -3.0}, {"order": "spins opposed in all of the Co–Co pairs at 3.12 Å, all at 3.37 Å and half at 4.77 Å", "energy_meV_per_magnetic_atom": -2.5}, {"order": "parallel spins", "energy_meV_per_magnetic_atom": 0}]}, "ground_state": {"method": "r²SCAN+U", "program": "dft", "energy_above_hull_meV_per_atom": 26}, "notes_on_the_results": {"notes": ["By their coarse meshes of k-points, the list's energies can be several meV off.", "Spins are parallel out to 3.12 Å, and opposed in all of the Co–Co pairs at 3.37 Å and in half at 4.77 Å. The spins form (111) layers 2.0 Å apart, two up and two down.", "This is the lowest state found from 13 collinear starts. The list's distances and energies, per Co, are from rougher runs with fewer k-points, on the structure relaxed from parallel spins. With the full k-points, and relaxed only where that promised a gain, this state lies 3.3 meV per Co below parallel spins. Relaxing this order promised next to no gain, so its structure is the one to which the parallel start relaxed. The list leaves out further states, from −2.4 up.", "The electrons with a U may settle in several states, and this is the lowest that a search found in this cell."]}}